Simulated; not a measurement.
{"series": "Loss of OtBu from Se(OtBu)Z as a radical, in the gas", "what_changes": "the ligand Z, which stays", "about": "These values are gathered from the members' own records, and the series may have further members that aren't given here. A pair of members is compared in the methods that have both. The methods disagree on it if two put it in opposite orders, each by more than any stated margin, and it's otherwise too close to tell if one is within that margin. Signs are counted likewise. A percentage is null where the mean size is within the margin. Agreement between methods doesn't show that they're right.", "quantities": [{"quantity": "the reaction's enthalpy at 298 K, in kJ/mol", "methods_and_checks": ["Single points, in Gaussian bases, on PBE0-D3(BJ) structures, with shared vibrational and spin–orbit terms. CCSD(T) is in a triple-zeta basis, with MP2's correction to quadruple zeta. A member may never have been made. The check that follows covers only the members that are marked as within it. On 36 measured main-group bond enthalpies (nearly all to H, halogens or alkyls, and none of them to Ga or In), ωB97M-V is off by a mean of 10 kJ/mol (3.1%), and passes the marks that were set beforehand."], "members": [{"member": "SeH(OtBu) (Z = H)", "ωB97M-V": 212.5, "PBE0-D3(BJ)": 208.3, "r²SCAN-D4": 202.2, "ωB97M(2)": 225.2, "CCSD(T)": 221.4}, {"member": "SeMe(OtBu) (Z = Me)", "ωB97M-V": 221.2, "PBE0-D3(BJ)": 214.7, "r²SCAN-D4": 209.5, "ωB97M(2)": 234.5, "CCSD(T)": 231.1}, {"member": "SeCl(OtBu) (Z = Cl)", "ωB97M-V": 230.8, "PBE0-D3(BJ)": 225.3, "r²SCAN-D4": 223.1, "ωB97M(2)": 244.8, "CCSD(T)": 240.5}, {"member": "Se(OtBu)2 (Z = OtBu, tert-butoxo)", "ωB97M-V": 242.9, "PBE0-D3(BJ)": 233.3, "r²SCAN-D4": 229.6, "ωB97M(2)": 254.3, "CCSD(T)": 252.0}], "agreement": {"margin": 4.0, "all methods": {"on_each_member's_sign": {"agree": 4, "disagree": 0}, "on_each_pair's_order": {"agree": 6, "disagree": 0}}, "PBE0-D3(BJ) against ωB97M-V": {"on_each_member's_sign": {"agree": 4, "disagree": 0}, "on_each_pair's_order": {"agree": 6, "disagree": 0}, "mean_difference": -6.45, "mean_absolute_difference_as_percent_of_the_mean_size": 2.8, "mean_absolute_difference_in_changes_between_members_as_percent_of_their_mean_size": 17.1}, "r²SCAN-D4 against ωB97M-V": {"on_each_member's_sign": {"agree": 4, "disagree": 0}, "on_each_pair's_order": {"agree": 6, "disagree": 0}, "mean_difference": -10.8, "mean_absolute_difference_as_percent_of_the_mean_size": 4.7, "mean_absolute_difference_in_changes_between_members_as_percent_of_their_mean_size": 18.1}, "ωB97M(2) against ωB97M-V": {"on_each_member's_sign": {"agree": 4, "disagree": 0}, "on_each_pair's_order": {"agree": 6, "disagree": 0}, "mean_difference": 12.9, "mean_absolute_difference_as_percent_of_the_mean_size": 5.7, "mean_absolute_difference_in_changes_between_members_as_percent_of_their_mean_size": 8.3}, "CCSD(T) against ωB97M-V": {"on_each_member's_sign": {"agree": 4, "disagree": 0}, "on_each_pair's_order": {"agree": 6, "disagree": 0}, "mean_difference": 9.4, "mean_absolute_difference_as_percent_of_the_mean_size": 4.1, "mean_absolute_difference_in_changes_between_members_as_percent_of_their_mean_size": 3.6}}}, {"quantity": "the length of the bond that breaks, in Å", "methods_and_checks": ["Relaxed in PBE0-D3(BJ), in the DFT code. On 33 measured gas-phase bond lengths, PBE0-D3(BJ) is off by a mean of 0.009 Å (0.5%), and passes the marks that were set beforehand."], "members": [{"member": "SeH(OtBu) (Z = H)", "PBE0-D3(BJ)": 1.793}, {"member": "SeMe(OtBu) (Z = Me)", "PBE0-D3(BJ)": 1.798}, {"member": "SeCl(OtBu) (Z = Cl)", "PBE0-D3(BJ)": 1.76}, {"member": "Se(OtBu)2 (Z = OtBu, tert-butoxo)", "PBE0-D3(BJ)": 1.778}]}]}